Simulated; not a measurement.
{"formula": "LaI2Cl", "space_group": "Cmcm", "property": "effective masses", "method": {"name": "r²SCAN+rVV10 without spin–orbit coupling or phonons, as the bare bands' conductivity masses, averaged over each edge's carriers at 300 K", "program": "The DFT code and BoltzTraP2 26.3.1", "known_error": "In our tests against HSE06 with spin–orbit coupling, r²SCAN's mean masses were 8% off for the electrons of 12 semiconductors and 13% off for the holes of nine, which were mostly too light."}, "notes": ["The layers lie in the ac plane.", "A carrier's mass is the harmonic mean over directions.", "The distance to the next band is the least at one k-point, among the states within 0.1 eV of the edge.", "Spin–orbit coupling on its heavy atoms can change the masses markedly.", "Coordinates of k are in the reciprocal axes of the conventional cell.", "The remaining notes are on the crystal's structure and ground state.", "The gap of a halide in r²SCAN+rVV10 is typically 25 to 35% too narrow, by our tests.", "With spin–orbit coupling a gap in r²SCAN+rVV10 is usually too narrow, so it needn't be nearer the real one than the gap without."], "values": {"electron_mass_mₑ": 2.7, "electron_masses_by_direction_mₑ": {"along a": 2.3, "along b": 2.4, "along c": 4.0}, "electron_mass_within_layers_mₑ": 2.9, "electron_density_of_states_mass_mₑ": 2.5, "effective_density_of_conduction_states_at_300_K_per_cm3": 1e+20, "conduction_bottom_at": "zone-boundary point k = (0, 1, 0)", "distance_to_the_next_conduction_band_eV": 0.0, "hole_mass_mₑ": 1.8, "hole_masses_by_direction_mₑ": {"along c": 0.87, "along a": 3.4, "along b": 4.6}, "hole_mass_within_layers_mₑ": 1.4, "hole_density_of_states_mass_mₑ": 4.1, "effective_density_of_valence_states_at_300_K_per_cm3": 2.1e+20, "valence_top_at": "near k = (0.1, 0, 0)", "distance_to_the_next_valence_band_eV": 0.04}, "structure": {"cell": {"a": 4.283, "b": 13.728, "c": 9.89}, "sites": [["La", "4c", 0, 0.2386, 0.25], ["I", "8f", 0, 0.1365, 0.5622], ["Cl", "4c", 0, 0.6066, 0.25]], "relaxed_in": "r²SCAN+rVV10", "starting_structure": "a calculated one from the Alexandria database"}, "ground_state": {"method": "r²SCAN+rVV10", "program": "dft", "energy_above_hull_meV_per_atom": 29, "magnetic_order": "none"}, "run_times": {"this_property": ["r²SCAN+rVV10 single point with band energies, 2 runs (8 atoms, 48 k-points): 14 s (bands at 1 k-point) and 23 s (bands at 52 k-points) on 4 vCPUs (Intel Xeon).", "r²SCAN+rVV10 single point with band energies, 4 runs (8 atoms, 48 k-points): from 12 s to 17 s (both of those: bands at 320 k-points) on 16 vCPUs, summing to 60 s.", "BoltzTraP2, band interpolation and Boltzmann transport (8 atoms, 17 bands, 488 irreducible k-points): 9 s on 4 vCPUs (Intel Xeon).", "Together these used 19 vCPU-minutes."]}}